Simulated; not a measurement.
{"film": "amorphous WO₃", "gas": "HF", "bond": "W–O", "reaction": "W–O + HF → W–F + H–O", "method": "Plane-wave PAW DFT in VASP 6.6.1, at Γ, in fixed periodic cells with one molecule and no spin. The learned potential PET-MAD, with D3(BJ), proposed paths from each bond's roomiest sides, chose the bonds that DFT repeats, and chose the optimiser's steps. r²SCAN+rVV10 converged every minimum and saddle on its own forces at 400 eV, and relaxed down both sides of each saddle. Vibrations, and the energies that an outcome or a doubt quotes, are also at those settings. The other energies are single points at those structures, at 600 eV and with harder PAW datasets for most non-metals, in r²SCAN+rVV10, r²SCAN, rev-vdW-DF2 and PBE0-D3(BJ), of which the last three may prefer other structures. The top and the products were also tried as a triplet and with opposed spins, in r²SCAN+rVV10.", "cells": "The film is modelled by 6 periodic cells, with no surface, which were chosen from 7 for a low energy and a wide gap. First the learned potential PET-MAD-S 1.6 quenched them from the melt at a median of about 70 K/ps, with springs to keep hot anions from pairing. r²SCAN, in an earlier build of our DFT code, then aged each by keeping whichever of over 100 local disturbances lowered it, and r²SCAN+rVV10 relaxed it to zero stress. The cells that are wide enough to use are open ones, with large voids and many terminal O. This record uses 3 of them, with their atoms relaxed again in VASP.", "atoms_in_a_cell": {"O": 81, "W": 27}, "check_against_measurements": "These reactions missed our check against the literature, which is thin, and covers only H₂O and H₂ at Si–O, Ge–O, Si–Si and Si–N. With zero-point energies, r²SCAN+rVV10's lowest energies of reaction were 0.5 to 1.6 eV under four measured enthalpies, in silica, a sodium silicate and amorphous silicon, with one sign right. That mean error of 1.1 eV, or 530% of their size, misses both our first mark of 35% and the looser 0.3 eV that replaced it. Looking afterwards, we found each measured value between our lowest and typical ones, so these quickly made cells' most strained bonds are probably weaker than those that such measurements see. Only two of three measured orders were right, as H₂ came out harder to free from silicon than from its nitride. Two barriers met their mark of 25% on average, which says little: H₂'s release from silicon was 36% too high, and SiO₂'s typical barrier for H₂O matched a value that a model only extrapolates from the growth of cracks.", "known_errors": "In 14 such reactions of small molecules, all four functionals put the top too low against CCSD(T), by 0.16 to 0.23 eV on average (12 to 18%). So their agreement doesn't bound the error, and a rate may be 10³ to 10⁴ times too high at 25 °C, though tunnelling would raise the true one. Their energies of reaction were 0.03 to 0.05 eV off (4 to 8%). At 26 bonds in films, none of them a sulphide or selenide, our second DFT code agreed in r²SCAN+rVV10 to about 0.01 eV (1 to 2%). So did a 2×2×2 mesh, but for In₂O₃ and silicon's Si–Si, where it was 0.05 to 0.08 eV higher (3 to 13%). The search can miss the molecule's lowest pose near a bond, which leaves a barrier too low. The rest is by the learned potential. In a cell twice as wide, tops moved by 0.05 eV on average (3%) and products by 0.08 eV (13%), mostly down. The choice of random bonds leaves a typical value unsure by about 0.2 eV (11% of a top, and 27% of an energy of reaction), and a lowest value depends on these cells' few most strained bonds. The search is less sure in a film with a metal. In three of six such cases, twice the effort found a top or products 0.3 to 0.4 eV lower (about half the lowest values' mean size). It moved medians by up to 0.4 eV (45% of their mean size) for H₂O, and by up to 1.9 eV (160%) for HBr in Al₂O₃, so a large molecule's typical values in a dense film mean little.", "definitions": "The molecule H–Y splits across one of the film's bonds M–X, to give M–Y and X–H. Here M is W, X is O, and Y is the molecule's F. At a metal, Y usually ends among several cations, of which M is only one and needn't be the nearest, so a film's different bonds can give much the same products. Energies over the free gas include the strain of making room in a cell of fixed volume, which a surface would spare, and which can outweigh the bonds' own energies in a dense film or for a large molecule. The molecule reacts alone, inside the film. A second molecule, a surface, a charge or a radical can lower the barrier greatly. Other reactions, as where H goes to an atom that isn't bonded to M, weren't searched, and may be easier or end lower. These products too may lie lower once they have moved further apart. The top is the path's highest saddle, and the barrier counts from the lowest minimum found before it, which is usually the intact molecule near the bond or bound to M. Its way through the film to that minimum isn't included, and may be the slower step. The potential also proposed other forms of the molecule and of the products near the path's two ends, and the ways between those and the path weren't followed. The energy of reaction is that of the products' lowest form found. Where the film relaxed lower once the gas was taken away, energies count from that. Rates are for one bond, by harmonic transition-state theory, with no tunnelling or back reaction. Only the molecule, M, X and X's own H vibrate, none more softly than 60 cm⁻¹. A prefactor goes with the barrier as given, and so holds the zero-point term. The rate at 1 bar is the rate once there times the chance that a molecule is there, in equilibrium with an ideal gas, and free energies have each gas at 1 bar. The film needn't last at these temperatures.", "search": "The cells have 427 such bonds. The potential searched 24 at random, and 24 more whose tops or products were their cell's lowest in a quicker look at the rest. At the random ones it found a saddle at 18, the molecule falling apart once it was put there at 3 and the molecule splitting at another bond first at 3. Those counts aren't DFT's. At each bond with a barrier the potential then tried eight more poses of the intact molecule, and any in which the film had moved far or settled was passed over. DFT relaxed the lowest if it looked likely to add at least 0.08 eV and a tenth to the barrier, beyond any lasting change of the film at the path's start. ", "summary_eV": {"the lowest top over the free gas": {"r²SCAN+rVV10": -0.51, "r²SCAN": -0.39, "rev-vdW-DF2": -0.36, "PBE0-D3(BJ)": -0.31, "note": "Of the 5 bonds studied, the molecule falls apart with no barrier once it's put there at 1. The lowest start with no barrier lies about 0.0 eV over the free gas, in r²SCAN+rVV10. M and X stay bonded. The path's stretches weren't all joined by saddles' own descents, so it may have a further hump."}, "the barrier at the bond with the lowest top": {"r²SCAN+rVV10": 0.06, "r²SCAN": 0.06, "rev-vdW-DF2": 0.05, "PBE0-D3(BJ)": 0.0, "note": "Of the 5 bonds studied, the molecule falls apart with no barrier once it's put there at 1. M and X stay bonded. The path's stretches weren't all joined by saddles' own descents, so it may have a further hump."}, "the lowest energy of reaction": {"r²SCAN+rVV10": -1.43, "r²SCAN": -1.32, "rev-vdW-DF2": -1.23, "PBE0-D3(BJ)": -0.98, "note": "M and X stay bonded."}, "a typical top over the free gas": {"r²SCAN+rVV10": 0.52, "r²SCAN": 0.65, "rev-vdW-DF2": 0.6, "PBE0-D3(BJ)": 0.74, "note": "It's over 3 bonds. M and X stay bonded at 2 of them."}, "a typical barrier": {"note": "None is given at a metal, where it would mostly measure dragging a bound molecule from another cation to a crowded bond."}, "a typical energy of reaction": {"r²SCAN+rVV10": -0.17, "r²SCAN": -0.02, "rev-vdW-DF2": -0.02, "PBE0-D3(BJ)": 0.02, "note": "It's over 3 bonds. M and X stay bonded at 2 of them."}}, "methods_agree_on": {"the sign of the lowest energy of reaction": true, "the sign of a typical energy of reaction": false, "the order of the bonds' tops": true, "the order of their energies of reaction": true}, "bonds": [{"cell": 1, "atoms_M_and_X": [91, 67], "chosen_for": "being typical", "outcome": "The path has one saddle. The barrier counts from another minimum of the molecule's, which lies 0.06 eV under the path's start. M and X stay bonded in the products.", "over_the_free_gas_and_the_bare_film_eV": {"before the top": {"r²SCAN+rVV10": -0.47, "r²SCAN": -0.35, "rev-vdW-DF2": -0.4, "PBE0-D3(BJ)": -0.4}, "top": {"r²SCAN+rVV10": 0.34, "r²SCAN": 0.51, "rev-vdW-DF2": 0.44, "PBE0-D3(BJ)": 0.59}, "products": {"r²SCAN+rVV10": -0.39, "r²SCAN": -0.2, "rev-vdW-DF2": -0.21, "PBE0-D3(BJ)": -0.13}}, "barrier_eV": {"r²SCAN+rVV10": 0.82, "r²SCAN": 0.86, "rev-vdW-DF2": 0.83, "PBE0-D3(BJ)": 0.98}, "r²SCAN+rVV10": {"zero-point_energies_to_add_eV": {"before the top": 0.06, "top": 0.0, "products": 0.11}, "top's_imaginary_wavenumber_with_the_rest_of_the_film_held_per_cm": 392, "bare_film": {"M's_neighbours_Å": "O 1.75, O 1.89, O 1.90, O 1.93, O 1.96, O 2.12", "X's_neighbours_Å": "W 1.92, W 1.93", "angles_at_X_from_M_degrees": [109], "distances_Å": {"M–X": 1.93}, "Bader_charges": {"M": 3.07, "X": -1.04}, "gap_at_Γ_eV": {"r²SCAN+rVV10": 2.77, "PBE0-D3(BJ)": 4.51}}, "before the top": {"distances_Å": {"M–X": 1.92, "M–Y": 3.99, "Y–H": 0.94, "X–H": 2.82}, "Bader_charges": {"M": 3.08, "X": -1.04, "Y": -0.78, "H": 0.76}, "Y's_neighbours_Å": "H 0.94", "gap_at_Γ_eV": {"r²SCAN+rVV10": 2.77, "PBE0-D3(BJ)": 4.52}}, "top": {"distances_Å": {"M–X": 2.07, "M–Y": 2.25, "Y–H": 1.08, "X–H": 1.28}, "Bader_charges": {"M": 3.1, "X": -1.12, "Y": -0.7, "H": 0.71}, "gap_at_Γ_eV": {"r²SCAN+rVV10": 2.74, "PBE0-D3(BJ)": 4.49}}, "products": {"distances_Å": {"M–X": 2.17, "M–Y": 1.89, "Y–H": 2.15, "X–H": 0.98}, "Bader_charges": {"M": 3.15, "X": -1.22, "Y": -0.59, "H": 0.69}, "Y's_neighbours_Å": "W 1.89", "gap_at_Γ_eV": {"r²SCAN+rVV10": 2.79, "PBE0-D3(BJ)": 4.54}}, "atoms_about_M_at_the_top_Å": "W(M) 0.00 0.00 0.00; O -1.49 -0.30 0.87; O -0.93 0.63 -1.55; O -0.08 -1.65 -0.98; O -0.08 1.93 0.45; O(X) 0.72 -1.38 1.37; O 1.68 0.33 -1.20; F(Y) 1.75 0.55 1.31; H(H) 1.57 -0.46 1.66; W -0.79 -2.07 2.35; O -1.17 -3.07 0.81; O -0.71 -0.39 3.43; O 0.51 2.17 3.35; O -0.05 -3.14 3.42; O 3.55 -2.61 1.50; O 2.88 -1.27 3.93", "rates": {"25 °C": {"log10_prefactor_per_s": 12.8, "log10_rate_once_there_per_s": -1.0, "log10_rate_at_1_bar_per_s": -1.0, "its_range_over_the_methods": [-4.4, -1.0], "free_energy_of_reaction_eV": 0.14}, "400 °C": {"log10_prefactor_per_s": 12.0, "log10_rate_once_there_per_s": 5.9, "log10_rate_at_1_bar_per_s": 2.9, "its_range_over_the_methods": [1.1, 2.9], "free_energy_of_reaction_eV": 0.71}, "900 °C": {"log10_prefactor_per_s": 11.8, "log10_rate_once_there_per_s": 8.3, "log10_rate_at_1_bar_per_s": 4.0, "its_range_over_the_methods": [3.0, 4.0], "free_energy_of_reaction_eV": 1.45}}}}, {"cell": 1, "atoms_M_and_X": [107, 21], "chosen_for": "a low top", "no_result": "r²SCAN+rVV10 gave no result here. The search hadn't ended after 173 DFT calculations."}, {"cell": 2, "atoms_M_and_X": [85, 41], "chosen_for": "being typical", "no_result": "r²SCAN+rVV10 gave no result here. The search hadn't ended after 69 DFT calculations."}, {"cell": 2, "atoms_M_and_X": [91, 36], "chosen_for": "being typical", "outcome": "The path has one saddle. The barrier counts from another minimum of the molecule's, which lies 0.11 eV under the path's start. The products' lowest form is 0.12 eV under the path's own end. The products' relaxation stopped short of convergence, with a largest force of 0.04 eV/Å. M and X are still bonded at the path's end, so any barrier to their parting isn't included.", "over_the_free_gas_and_the_bare_film_eV": {"before the top": {"r²SCAN+rVV10": -0.35, "r²SCAN": -0.25, "rev-vdW-DF2": -0.28, "PBE0-D3(BJ)": -0.29}, "top": {"r²SCAN+rVV10": 0.62, "r²SCAN": 0.74, "rev-vdW-DF2": 0.69, "PBE0-D3(BJ)": 0.82}, "products": {"r²SCAN+rVV10": 0.1, "r²SCAN": 0.23, "rev-vdW-DF2": 0.23, "PBE0-D3(BJ)": 0.18}}, "barrier_eV": {"r²SCAN+rVV10": 0.97, "r²SCAN": 0.98, "rev-vdW-DF2": 0.96, "PBE0-D3(BJ)": 1.11}, "r²SCAN+rVV10": {"zero-point_energies_to_add_eV": {"before the top": 0.07, "top": -0.01, "products": 0.07}, "top's_imaginary_wavenumber_with_the_rest_of_the_film_held_per_cm": 470, "bare_film": {"M's_neighbours_Å": "O 1.69, O 1.92, O 1.92, O 1.94, O 1.97, O 2.24", "X's_neighbours_Å": "W 1.86, W 1.94", "angles_at_X_from_M_degrees": [121], "distances_Å": {"M–X": 1.94}, "Bader_charges": {"M": 3.04, "X": -1.03}, "gap_at_Γ_eV": {"r²SCAN+rVV10": 2.59, "PBE0-D3(BJ)": 4.34}}, "before the top": {"distances_Å": {"M–X": 1.94, "M–Y": 3.46, "Y–H": 0.94, "X–H": 3.12}, "Bader_charges": {"M": 3.04, "X": -1.02, "Y": -0.78, "H": 0.76}, "Y's_neighbours_Å": "H 0.94", "gap_at_Γ_eV": {"r²SCAN+rVV10": 2.57, "PBE0-D3(BJ)": 4.32}}, "top": {"distances_Å": {"M–X": 2.13, "M–Y": 2.14, "Y–H": 1.2, "X–H": 1.16}, "Bader_charges": {"M": 3.04, "X": -1.15, "Y": -0.67, "H": 0.7}, "gap_at_Γ_eV": {"r²SCAN+rVV10": 2.67, "PBE0-D3(BJ)": 4.41}}, "products": {"distances_Å": {"M–X": 3.95, "M–Y": 1.85, "Y–H": 2.76, "X–H": 1.03}, "Bader_charges": {"M": 3.09, "X": -1.07, "Y": -0.61, "H": 0.7}, "Y's_neighbours_Å": "W 1.85", "other_bonds_changed": {"parted": {"O–W": 1}}, "gap_at_Γ_eV": {"r²SCAN+rVV10": 2.77, "PBE0-D3(BJ)": 4.53}}, "atoms_about_M_at_the_top_Å": "W(M) 0.00 0.00 0.00; O 1.06 1.13 0.65; O -0.75 1.32 -1.20; O 1.18 -0.46 -1.48; O -1.83 0.12 0.72; O(X) 0.36 -2.06 0.38; F(Y) 0.11 -0.67 2.03; H(H) 0.32 -1.72 1.49; O -1.30 -1.41 -1.41; W -0.63 -3.43 -0.50; O 0.26 -3.31 -2.16; O -2.26 -3.24 0.37; O -2.22 -1.93 3.30; O 0.06 -4.76 0.29; O 0.53 -4.12 2.91", "rates": {"25 °C": {"log10_prefactor_per_s": 12.9, "log10_rate_once_there_per_s": -3.5, "log10_rate_at_1_bar_per_s": -4.8, "its_range_over_the_methods": [-8.2, -4.8], "free_energy_of_reaction_eV": 0.59}, "400 °C": {"log10_prefactor_per_s": 12.1, "log10_rate_once_there_per_s": 4.8, "log10_rate_at_1_bar_per_s": 0.8, "its_range_over_the_methods": [-0.7, 0.8], "free_energy_of_reaction_eV": 1.17}, "900 °C": {"log10_prefactor_per_s": 11.8, "log10_rate_once_there_per_s": 7.6, "log10_rate_at_1_bar_per_s": 2.8, "its_range_over_the_methods": [1.9, 2.8], "free_energy_of_reaction_eV": 1.91}}}}, {"cell": 2, "atoms_M_and_X": [94, 4], "chosen_for": "low products", "outcome": "Once put beside the bond, the molecule falls apart with no barrier. It was let go from a structure that the potential had relaxed with the molecule held together, which is no minimum, and which r²SCAN+rVV10 at 400 eV puts about 0.0 eV over the free gas. M and X are still bonded at the path's end, so any barrier to their parting isn't included.", "over_the_free_gas_and_the_bare_film_eV": {"products": {"r²SCAN+rVV10": -1.43, "r²SCAN": -1.32, "rev-vdW-DF2": -1.26, "PBE0-D3(BJ)": -1.0}}, "r²SCAN+rVV10": {"zero-point_energies_to_add_eV": {"products": 0.11}, "bare_film": {"M's_neighbours_Å": "O 1.71, O 1.76, O 1.89, O 1.96, O 2.08", "X's_neighbours_Å": "W 1.76, W 2.44", "angles_at_X_from_M_degrees": [126], "distances_Å": {"M–X": 1.76}, "Bader_charges": {"M": 2.94, "X": -1.01}, "gap_at_Γ_eV": {"r²SCAN+rVV10": 2.59, "PBE0-D3(BJ)": 4.34}}, "products": {"distances_Å": {"M–X": 2.26, "M–Y": 1.89, "Y–H": 2.3, "X–H": 0.97}, "Bader_charges": {"M": 3.08, "X": -1.32, "Y": -0.64, "H": 0.64}, "Y's_neighbours_Å": "W 1.89", "gap_at_Γ_eV": {"r²SCAN+rVV10": 2.56, "PBE0-D3(BJ)": 4.3}}, "atoms_about_M_in_the_products_Å": "W(M) 0.00 0.00 0.00; O -1.19 0.32 1.17; O -0.87 -1.04 -1.22; F(Y) 1.43 1.04 0.65; O 0.76 -1.59 0.88; O -0.42 1.56 -1.18; O(X) 1.73 -0.60 -1.33; H(H) 2.45 0.02 -1.14; W 2.14 -2.56 0.13; O 3.45 -1.19 0.78; O 0.58 -2.15 -3.21; W 2.38 -1.99 -3.05; O 3.24 -2.63 -1.50; O 3.16 -0.49 -3.77", "rates": {"25 °C": {"free_energy_of_reaction_eV": -0.9}, "400 °C": {"free_energy_of_reaction_eV": -0.32}, "900 °C": {"free_energy_of_reaction_eV": 0.42}}}}, {"cell": 2, "atoms_M_and_X": [94, 59], "chosen_for": "a low top", "outcome": "The path has one saddle. The barrier counts from another minimum of the molecule's, which lies 0.00 eV over the path's start. With the rest of the film held, the reacting atoms have no unstable vibration at the top, so their softest stands in for it, and any rate is rougher. M and X stay bonded in the products.", "over_the_free_gas_and_the_bare_film_eV": {"before the top": {"r²SCAN+rVV10": -0.56, "r²SCAN": -0.45, "rev-vdW-DF2": -0.41, "PBE0-D3(BJ)": -0.31}, "top": {"r²SCAN+rVV10": -0.51, "r²SCAN": -0.39, "rev-vdW-DF2": -0.36, "PBE0-D3(BJ)": -0.31}, "products": {"r²SCAN+rVV10": -1.43, "r²SCAN": -1.32, "rev-vdW-DF2": -1.23, "PBE0-D3(BJ)": -0.98}}, "barrier_eV": {"r²SCAN+rVV10": 0.06, "r²SCAN": 0.06, "rev-vdW-DF2": 0.05, "PBE0-D3(BJ)": 0.0}, "r²SCAN+rVV10": {"zero-point_energies_to_add_eV": {"before the top": 0.06, "top": 0.05, "products": 0.08}, "bare_film": {"M's_neighbours_Å": "O 1.71, O 1.76, O 1.89, O 1.96, O 2.08", "X's_neighbours_Å": "W 1.71", "distances_Å": {"M–X": 1.71}, "Bader_charges": {"M": 2.94, "X": -0.83}, "gap_at_Γ_eV": {"r²SCAN+rVV10": 2.59, "PBE0-D3(BJ)": 4.34}}, "before the top": {"distances_Å": {"M–X": 1.74, "M–Y": 2.5, "Y–H": 0.95, "X–H": 1.94}, "Bader_charges": {"M": 2.97, "X": -0.88, "Y": -0.79, "H": 0.79}, "Y's_neighbours_Å": "H 0.95, W 2.50", "gap_at_Γ_eV": {"r²SCAN+rVV10": 2.58, "PBE0-D3(BJ)": 4.32}}, "top": {"distances_Å": {"M–X": 1.76, "M–Y": 2.81, "Y–H": 1.01, "X–H": 1.47}, "Bader_charges": {"M": 2.97, "X": -0.94, "Y": -0.78, "H": 0.73}, "gap_at_Γ_eV": {"r²SCAN+rVV10": 2.64, "PBE0-D3(BJ)": 4.39}}, "products": {"distances_Å": {"M–X": 1.87, "M–Y": 2.21, "Y–H": 2.56, "X–H": 0.97}, "Bader_charges": {"M": 3.06, "X": -1.11, "Y": -0.74, "H": 0.66}, "Y's_neighbours_Å": "W 2.12, W 2.21", "other_bonds_changed": {"made": {"W–F(Y)": 1}}, "gap_at_Γ_eV": {"r²SCAN+rVV10": 2.66, "PBE0-D3(BJ)": 4.41}}, "atoms_about_M_at_the_top_Å": "W(M) 0.00 0.00 0.00; O 1.42 -0.24 -0.99; O(X) 0.38 0.72 1.56; O -1.47 -0.98 -0.57; O -0.82 1.57 -0.76; O 0.27 -1.84 1.01; H(H) -1.00 1.04 1.94; F(Y) -1.97 1.13 1.67; W -1.73 3.02 -0.05; O -0.69 3.46 1.22; O -3.38 3.13 0.77; O -4.48 1.50 2.67", "rates": {"25 °C": {"log10_prefactor_per_s": 11.9, "log10_rate_once_there_per_s": 10.9, "log10_rate_at_1_bar_per_s": 10.9, "its_range_over_the_methods": [9.9, 10.9], "free_energy_of_reaction_eV": -0.93}, "400 °C": {"log10_prefactor_per_s": 11.6, "log10_rate_once_there_per_s": 11.2, "log10_rate_at_1_bar_per_s": 8.7, "its_range_over_the_methods": [7.2, 8.7], "free_energy_of_reaction_eV": -0.37}, "900 °C": {"log10_prefactor_per_s": 11.5, "log10_rate_once_there_per_s": 11.2, "log10_rate_at_1_bar_per_s": 7.2, "its_range_over_the_methods": [6.4, 7.2], "free_energy_of_reaction_eV": 0.34}}}, "doubts": ["Some of these results are doubtful; see the notes after them."], "notes_on_the_results": {"doubts": ["The path's stretches weren't all joined by saddles' own descents, so it may have a further hump."]}}, {"cell": 2, "atoms_M_and_X": [99, 26], "chosen_for": "being typical", "outcome": "The path has one saddle. The barrier counts from another minimum of the molecule's, which lies 0.12 eV under the path's start. That minimum was found close by in another search, which may not be among these runs. The molecule rests on another atom than M, and the barrier includes its move from there, where it may split more easily. M and X stay bonded in the products.", "over_the_free_gas_and_the_bare_film_eV": {"before the top": {"r²SCAN+rVV10": -0.56, "r²SCAN": -0.45, "rev-vdW-DF2": -0.41, "PBE0-D3(BJ)": -0.31}, "top": {"r²SCAN+rVV10": 0.58, "r²SCAN": 0.7, "rev-vdW-DF2": 0.66, "PBE0-D3(BJ)": 0.82}, "products": {"r²SCAN+rVV10": -0.22, "r²SCAN": -0.1, "rev-vdW-DF2": -0.07, "PBE0-D3(BJ)": 0.01}}, "barrier_eV": {"r²SCAN+rVV10": 1.15, "r²SCAN": 1.15, "rev-vdW-DF2": 1.07, "PBE0-D3(BJ)": 1.13}, "r²SCAN+rVV10": {"zero-point_energies_to_add_eV": {"before the top": 0.06, "top": -0.02, "products": 0.11}, "top's_imaginary_wavenumber_with_the_rest_of_the_film_held_per_cm": 928, "bare_film": {"M's_neighbours_Å": "O 1.69, O 1.86, O 1.88, O 1.97, O 2.05, O 2.37", "X's_neighbours_Å": "W 1.69", "distances_Å": {"M–X": 1.69}, "Bader_charges": {"M": 2.97, "X": -0.8}, "gap_at_Γ_eV": {"r²SCAN+rVV10": 2.59, "PBE0-D3(BJ)": 4.34}}, "before the top": {"distances_Å": {"M–X": 1.69, "M–Y": 5.71, "Y–H": 0.95, "X–H": 4.43}, "Bader_charges": {"M": 2.97, "X": -0.81, "Y": -0.79, "H": 0.79}, "Y's_neighbours_Å": "H 0.95, W 2.50", "gap_at_Γ_eV": {"r²SCAN+rVV10": 2.58, "PBE0-D3(BJ)": 4.32}}, "top": {"distances_Å": {"M–X": 1.8, "M–Y": 2.2, "Y–H": 1.16, "X–H": 1.23}, "Bader_charges": {"M": 3.05, "X": -0.97, "Y": -0.69, "H": 0.68}, "gap_at_Γ_eV": {"r²SCAN+rVV10": 2.58, "PBE0-D3(BJ)": 4.33}}, "products": {"distances_Å": {"M–X": 1.88, "M–Y": 1.89, "Y–H": 2.1, "X–H": 0.98}, "Bader_charges": {"M": 3.12, "X": -1.1, "Y": -0.6, "H": 0.66}, "Y's_neighbours_Å": "W 1.89", "gap_at_Γ_eV": {"r²SCAN+rVV10": 2.57, "PBE0-D3(BJ)": 4.33}}, "atoms_about_M_at_the_top_Å": "W(M) 0.00 0.00 0.00; O(X) -0.67 0.49 -1.59; O 1.51 0.85 0.63; O 0.67 -1.73 0.23; O -1.07 1.53 0.78; O -1.75 -1.10 0.22; H(H) 0.41 0.17 -2.09; F(Y) 1.41 -0.24 -1.67; O -0.19 -0.29 2.21; O -0.30 0.00 -4.28", "rates": {"25 °C": {"log10_prefactor_per_s": 13.3, "log10_rate_once_there_per_s": -6.1, "log10_rate_at_1_bar_per_s": -6.1, "its_range_over_the_methods": [-7.8, -5.3], "free_energy_of_reaction_eV": 0.31}, "400 °C": {"log10_prefactor_per_s": 12.5, "log10_rate_once_there_per_s": 3.9, "log10_rate_at_1_bar_per_s": 1.3, "its_range_over_the_methods": [-0.4, 1.3], "free_energy_of_reaction_eV": 0.89}, "900 °C": {"log10_prefactor_per_s": 12.2, "log10_rate_once_there_per_s": 7.2, "log10_rate_at_1_bar_per_s": 3.2, "its_range_over_the_methods": [2.2, 3.2], "free_energy_of_reaction_eV": 1.65}}}}, {"cell": 3, "atoms_M_and_X": [101, 39], "chosen_for": "a low top", "no_result": "r²SCAN+rVV10 gave no result here. The molecule split at another bond first."}], "run_times": ["r²SCAN+rVV10 relaxation of the film alone, in VASP, 3 runs (108 atoms): 935 to 4,191 s each on 16 vCPUs (AMD EPYC, Intel Xeon).", "a search for the reaction's paths with the learned potential PET-MAD and D3(BJ), 3 runs (110 atoms): 3,954 to 4,639 s each on 8 vCPUs (Intel Xeon).", "r²SCAN+rVV10 search for the saddle and its two sides, in VASP, with the learned potential PET-MAD choosing the steps, 8 runs (110 atoms): 5,041 to 29,397 s each on 16 vCPUs (AMD EPYC, Intel Xeon).", "r²SCAN+rVV10 relaxation of the products, in VASP, with the learned potential PET-MAD choosing the steps, 9 runs (110 atoms): 791 to 14,841 s each on 16 vCPUs (AMD EPYC, Intel Xeon).", "r²SCAN+rVV10 relaxation of the film once the gas is taken out, in VASP, with the learned potential PET-MAD choosing the steps, 6 runs (108 atoms): 853 to 4,323 s each on 16 vCPUs (AMD EPYC).", "a search for the molecule's other poses with the learned potential PET-MAD and D3(BJ), 4 runs (110 atoms): 100 to 234 s each on 4 vCPUs (AMD EPYC).", "single points in r²SCAN+rVV10, then rev-vdW-DF2, then r²SCAN, then PBE0-D3(BJ), in VASP, 15 runs (2 to 110 atoms): 238 to 9,288 s each on 16 vCPUs (AMD EPYC, Intel Xeon).", "r²SCAN+rVV10 vibrations of the reacting atoms, by finite differences, in VASP, 18 runs (108 to 110 atoms): 1,118 to 5,837 s each on 16 vCPUs (AMD EPYC, Intel Xeon).", "r²SCAN+rVV10 single points with no spin, opposed spins and as a triplet, in VASP, 9 runs (110 atoms): 2,214 to 9,676 s each on 16 vCPUs (AMD EPYC, Intel Xeon).", "r²SCAN+rVV10 relaxation and vibrations of the free gas, in VASP (2 atoms): 341 s on 16 vCPUs (Intel Xeon)."]}